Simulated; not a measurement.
{"formula": "CsNa2Cl3", "space_group": "Immm", "property": "effective masses", "method": {"name": "r²SCAN+rVV10 without spin–orbit coupling or phonons, as the bare bands' conductivity masses, averaged over each edge's carriers at 300 K", "program": "The DFT code and BoltzTraP2 26.3.1", "known_error": "In our tests against HSE06 with spin–orbit coupling, r²SCAN's mean masses were 8% off for the electrons of 12 semiconductors and 13% off for the holes of nine, which were mostly too light."}, "notes": ["A carrier's mass is the harmonic mean over directions.", "The distance to the next band is the least at one k-point, among the states within 0.1 eV of the edge.", "The remaining notes are on the crystal's structure and ground state.", "The gap of a halide in r²SCAN+rVV10 is typically 25 to 35% too narrow, by our tests."], "caution": "The crystal's structure or ground state is in some doubt; see the notes after the results.", "structure": {"cell": {"a": 4.419, "b": 5.528, "c": 14.101}, "sites": [["Cs", "2a", 0, 0, 0], ["Na", "4i", 0, 0, 0.3101], ["Cl", "2c", 0.5, 0.5, 0], ["Cl", "4j", 0.5, 0, 0.1986]], "relaxed_in": "r²SCAN+rVV10", "starting_structure": "a calculated one, made by putting other elements into a structure from the Materials Project or the Crystallography Open Database and relaxing it with the learned potential PET-OMat"}, "values": {"electron_mass_mₑ": 0.45, "electron_masses_by_direction_mₑ": {"along a": 0.44, "along c": 0.44, "along b": 0.47}, "electron_density_of_states_mass_mₑ": 0.44, "effective_density_of_conduction_states_at_300_K_per_cm3": 7.4e+18, "conduction_bottom_at": "Γ", "distance_to_the_next_conduction_band_eV": 1.35, "hole_mass_mₑ": 2.4, "hole_masses_by_direction_mₑ": {"along b": 1.4, "along a": 3.4, "along c": 3.9}, "hole_density_of_states_mass_mₑ": 2.3, "effective_density_of_valence_states_at_300_K_per_cm3": 8.6e+19, "valence_top_at": "Γ", "distance_to_the_next_valence_band_eV": 0.05}, "ground_state": {"method": "r²SCAN+rVV10", "program": "dft", "energy_above_hull_meV_per_atom": 34, "magnetic_order": "none"}, "notes_on_the_results": {"notes": ["The remaining notes are on the crystal's structure and ground state.", "Learned potentials relaxed some other structures of this formula and put them higher, and DFT didn't calculate them, so one may still be lower."]}, "run_times": {"this_property": ["r²SCAN+rVV10 single point with band energies, 3 runs (6 atoms, 48 k-points): from 10 s (bands at 21 k-points) to 15 s (bands at 65 k-points) on 4 vCPUs (Intel Xeon), summing to 38 s.", "r²SCAN+rVV10 single point with band energies, 3 runs (6 atoms, 48 k-points): from 8 s to 11 s (both of those: bands at 320 k-points) on 16 vCPUs (Intel Xeon), summing to 30 s.", "BoltzTraP2, band interpolation and Boltzmann transport (6 atoms, 6 bands, 424 irreducible k-points): 16 s on 4 vCPUs (AMD EPYC).", "Together these used 12 vCPU-minutes."]}}